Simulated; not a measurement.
{"formula": "Y2CuGe4O12", "space_group": "P-1", "property": "relaxed structure and formation energy", "method": {"name": "r²SCAN", "program": "dft", "known_error": "On oxides and halides in our tests, it missed measured formation enthalpies by 0.07 eV per atom and volumes by 1% on average. Its competing phases and elements may have used one too. Put on one zero, their energies agreed within 0.13 meV per atom in nine of ten, but about one magnetic run in fifty ended in another state."}, "notes": ["A learned potential took the relaxation's first steps, and DFT finished it. No distortion of lower symmetry was looked for, except any that an order of spins or orbitals brings, so the crystal may be unstable against one.", "The hull is built from a list of measured and predicted phases of these elements, in the same method. Most of those were relaxed by a learned potential and then loosely by DFT, which in a few left the potential's cell as it was.", "In our tests the cohesive energies of 22 transition metals missed by 0.4 eV per atom on average, and a compound carries its elements' errors in proportion.", "A label such as Ge1 counts that element's sites, in the structure's order.", "Our list of phases has no other structure of this formula, so none was compared.", "r²SCAN can choose the wrong magnetic order, or give one to a crystal that really has none."], "caution": "Some of these results are doubtful; see the notes after them.", "structure": {"cell": {"a": 4.921, "b": 7.207, "c": 7.931, "alpha": 66.37, "beta": 87.04, "gamma": 77.26}, "sites": [["Y", "2i", 0.0462, 0.7693, 0.4522], ["Cu", "1a", 0, 0, 0], ["Ge", "2i", 0.4201, 0.3829, 0.7954], ["Ge", "2i", 0.4597, 0.1673, 0.2221], ["O", "2i", 0.2168, 0.4232, 0.6074], ["O", "2i", 0.2272, 0.0656, 0.388], ["O", "2i", 0.2532, 0.7743, 0.1916], ["O", "2i", 0.2483, 0.0067, 0.7982], ["O", "2i", 0.2654, 0.3049, 0.0102], ["O", "2i", 0.4163, 0.6551, 0.7142]], "relaxed_in": "r²SCAN", "before_relaxation": {"source": "a calculated one from the Open Quantum Materials Database", "space_group": "P-1", "cell": {"a": 4.88, "b": 7.157, "c": 7.896, "alpha": 67.12, "beta": 87.39, "gamma": 77.56}, "sites": [["Y", "2i", 0.0531, 0.7674, 0.4539], ["Cu", "1a", 0, 0, 0], ["Ge", "2i", 0.4149, 0.3791, 0.7976], ["Ge", "2i", 0.459, 0.1664, 0.2212], ["O", "2i", 0.2235, 0.4208, 0.6011], ["O", "2i", 0.2275, 0.0652, 0.3902], ["O", "2i", 0.2505, 0.7727, 0.1887], ["O", "2i", 0.2516, 0.013, 0.7995], ["O", "2i", 0.2516, 0.3055, 0.0115], ["O", "2i", 0.4059, 0.6554, 0.7162]]}}, "values": {"formation_energy_eV_per_atom": -2.283, "energy_above_hull_meV_per_atom": 25, "cohesive_energy_eV_per_atom": 5.53, "band_gap_eV": 1.93, "gap_is_direct": false, "least_direct_gap_eV": 2.21, "density_g_per_cm3": 4.79, "volume_Å3_per_atom": 13.22, "magnetic_order": "ferromagnetic", "kind_of_order_is_decided_in_this_method": false, "net_moment_μB_per_formula_unit": 1.0, "dimensions_of_bonding": 3, "is_polar": false, "nearest_neighbours_Å": {"Ge–O": 1.73, "Cu–O": 1.95, "Y–O": 2.25}, "neighbours": {"Y": "7 O at 2.25 to 2.58 Å", "Cu": "6 O (2 at 1.95, 2 at 1.96 and 2 at 2.82 Å) [CuO₄ square, angles 85 to 95°]", "Ge1 and Ge2": "4 O at 1.73 to 1.80 Å [GeO₄ tetrahedron, angles 92 to 117°]", "O1 and O2": "1 Ge at 1.73 to 1.74 Å and 2 Y at 2.27 to 2.35 Å", "O3 and O4": "1 Ge at 1.73 Å, 1 Cu at 1.95 to 1.96 Å (Ge–O–Cu 133 to 137°) and 1 Y at 2.25 to 2.31 Å", "O5": "2 Ge at 1.76 and 1.77 Å (123° apart) and 1 Cu at 2.82 Å", "O6": "2 Ge at 1.78 and 1.80 Å (141° apart) and 1 Y at 2.58 Å"}, "shortest_distances_of_other_pairs_Å": {"Ge–Ge": 3.1, "Y–Ge": 3.28, "Y–Cu": 3.29, "Cu–Ge": 3.38, "Y–Y": 3.63}, "lowest_mixture_of_other_formulas": [{"formula": "Y2Ge2O7", "space_group": "Fd-3m", "share_of_atoms": 0.579, "formation_energy_eV_per_atom": -2.854, "structure_is_from": "the Materials Project"}, {"formula": "GeO2", "space_group": "P4_2/mnm", "share_of_atoms": 0.316, "formation_energy_eV_per_atom": -1.818, "structure_is_from": "the Materials Project"}, {"formula": "CuO", "space_group": "C2/c", "share_of_atoms": 0.105, "formation_energy_eV_per_atom": -0.771, "structure_is_from": "the Materials Project"}], "energy_above_that_mixture_meV_per_atom": 25}, "notes_on_the_results": {"notes": ["Another state ties with parallel spins, which are shown by convention.", "The lowest orders that were compared lie within 1 meV per magnetic atom of each other, so in this method the crystal would order only below about 10 K, if at all, unless other pairs of spins couple more strongly.", "Through its 7 O, Y shares edges with 2 Y, 1 Cu and 1 Ge, and corners with 6 Ge. Through its 6 O, Cu shares edges with 2 Y, and corners with 8 Ge. Through its 4 O, Ge1 shares an edge with 1 Y, and corners with 2 Y, 2 Cu and 2 Ge (Ge–O–Ge 123 to 141°). Through its 4 O, Ge2 shares corners with 4 Y, 2 Cu and 2 Ge (Ge–O–Ge 123 to 141°).", "The formation energy is relative to hcp Y (ferromagnetic in r²SCAN, unlike the real metal; the moments lower that metal by about 40 meV per Y atom), fcc Cu, diamond Ge and O₂ molecules.", "The relaxed crystal is itself among the listed phases, one from OQMD.", "The magnetic order is undecided, since the lowest states are too close to rank with confidence.", "The gap depends on the order: in r²SCAN and on the same k-points, another state, with opposed spins and no net moment, has a gap that is 0.08 eV wider.", "The band gap runs from the top of the valence bands at a point near k = (0.38, 0.57, 0.28) in the majority spin to the bottom of the conduction bands at the zone-boundary point k = (0, 0.5, 0.5) in the other. The least direct gap within one spin lies at the zone-boundary point k = (0.5, 0, 0). Here k is in the reciprocal axes of the conventional cell.", "Without a U, the gap in r²SCAN of a compound with moments on an open d shell can be several times too narrow."]}, "run_times": {"relaxation_and_ground_state": ["The learned potential PET-MAD, first guess at the structure, which DFT may not use (19 atoms): 13 s on 4 vCPUs (AMD EPYC).", "r²SCAN single point, 16 runs (spin-polarised): from 9 s (19 atoms, 48 k-points, light settings) to 48 s (38 atoms, 96 k-points) on 16 vCPUs (AMD EPYC), summing to 5.1 min.", "r²SCAN single point (19 atoms, 45 k-points, light settings): 13 s on 4 vCPUs (AMD EPYC).", "r²SCAN relaxation (19 atoms, 45 k-points, spin-polarised, 6 steps): 15 s on 16 vCPUs (AMD EPYC).", "r²SCAN single point with band energies, 3 runs (19 atoms, 192 k-points, spin-polarised): from 32 s (bands at 30 k-points) to 46 s (bands at 67 k-points) on 16 vCPUs (AMD EPYC), summing to 1.9 min.", "Together these used 2.0 vCPU-hours."]}}